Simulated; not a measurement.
{"formula": "BaSr2Al2", "space_group": "Cmc2_1", "property": "relaxed structure and formation energy", "method": {"name": "r²SCAN+rVV10", "program": "dft", "known_error": "On layered crystals in our tests, it missed measured formation enthalpies by 0.08 eV per atom and volumes by 1.9% on average. Its competing phases and elements may have used any of our builds. Put on one zero, their energies agreed within 0.13 meV per atom in nine of ten, but about one magnetic run in fifty ended in another state."}, "notes": ["A learned potential took the relaxation's first steps, and DFT finished it. No distortion of lower symmetry was looked for, except any that an order of spins or orbitals brings, so the crystal may be unstable against one.", "The states at the Fermi level are averaged over about 0.1 eV.", "A label such as Sr1 counts that element's sites, in the structure's order.", "The formation energy is relative to bcc Ba, fcc Sr (ferromagnetic in r²SCAN+rVV10, unlike the real metal; the moments lower that metal by about 8 meV per Sr atom) and fcc Al."], "caution": "Some of these results are doubtful; see the notes after them.", "values": {"formation_energy_eV_per_atom": -0.167, "cohesive_energy_eV_per_atom": 2.89, "band_gap_eV": 0.0, "states_at_fermi_level_per_eV_per_atom": 0.82, "unenhanced_sommerfeld_coefficient_mJ_per_K2_per_mol_of_atoms": 1.92, "density_g_per_cm3": 3.04, "volume_Å3_per_atom": 40.05, "magnetic_order": "antiferromagnetic", "kind_of_order_is_decided_in_this_method": true, "net_moment_μB_per_formula_unit": 0.0, "dimensions_of_bonding": 2, "is_polar": true, "nearest_neighbours_Å": {"Al–Al": 2.69, "Sr–Al": 3.37, "Ba–Al": 3.52}, "neighbours": {"Ba": "4 Al (2 at 3.52, 1 at 3.55 and 1 at 3.76 Å), 6 Sr (2 at 4.23, 2 at 4.26 and 2 at 4.32 Å) and 2 Ba at 4.56 Å", "Sr1": "7 Al at 3.44 to 3.82 Å, 4 Sr at 4.25 Å and 2 Ba at 4.32 Å", "Sr2": "3 Al (1 at 3.37 and 2 at 3.43 Å) and 4 Ba (2 at 4.23 and 2 at 4.26 Å)", "Al1": "2 Al at 2.69 Å (116° apart), 5 Sr (2 at 3.43, 1 at 3.44 and 2 at 3.50 Å) and 2 Ba at 3.55 and 3.76 Å", "Al2": "2 Al at 2.69 Å (116° apart), 5 Sr at 3.37 to 3.82 Å and 2 Ba at 3.52 Å"}, "energy_above_hull_meV_per_atom": null}, "structure": {"cell": {"a": 4.564, "b": 25.977, "c": 6.756}, "sites": [["Ba", "4a", 0, 0.1004, 0], ["Sr", "4a", 0, 0.2731, 0.2577], ["Sr", "4a", 0, 0.4446, 0.9972], ["Al", "4a", 0, 0.1541, 0.4827], ["Al", "4a", 0, 0.3273, 0.7841]], "relaxed_in": "r²SCAN+rVV10", "before_relaxation": {"source": "a calculated one from the Alexandria database", "space_group": "Cmc2_1", "cell": {"a": 4.576, "b": 25.972, "c": 6.778}, "sites": [["Ba", "4a", 0, 0.1004, 0], ["Sr", "4a", 0, 0.2739, 0.2555], ["Sr", "4a", 0, 0.4429, 0.9971], ["Al", "4a", 0, 0.1546, 0.4811], ["Al", "4a", 0, 0.327, 0.7778]]}}, "notes_on_the_results": {"notes": ["The energy above the hull has no value, since the competing phases weren't searched for spins that no one atom holds, which could lower them too. Nor were the elements, so the formation energy may be too low. The crystal's state without spin lies at least 61 meV per atom above the hull, by our list of measured and predicted phases in the same method, and perhaps much more.", "The strongest bonds, judged by their lengths, form layers, and the shortest contact between those is Sr–Sr at 4.44 Å.", "The spin density's absolute value adds up to 1.29 μB per formula unit, and the moments within atomic spheres, without their signs, to 0.10. Before it's relaxed, this state lies 9.1 meV per atom below the one without spin. Another pattern of the spins is too close in energy to rank, so the pattern is in doubt, and with it the bands near the Fermi level. DFT often gives a metal weak moments that the real one lacks, so this one's may not be real.", "The lowest ferrimagnetic state lies 2.5 meV per atom above this one, with the full k-points and before either is relaxed.", "In its magnetic order, a distortion shifts atoms by up to 0.01 Å, which is averaged out in the structure that is given.", "The Sr–Sr contact of 4.44 Å isn't counted as a bond, but is at most 5% longer than the bonds in Sr metal, so the crystal's bonding may well be three-dimensional after all."]}, "run_times": {"relaxation_and_ground_state": ["The learned potential PET-MAD, first guess at the structure, which DFT may not use (10 atoms): 18 s on 4 vCPUs (AMD EPYC).", "r²SCAN+rVV10 single point, 2 runs (10 atoms): 16 s (80 k-points, light settings) and 38 s (20 k-points, spin-polarised) on 4 vCPUs (AMD EPYC).", "r²SCAN+rVV10 single point (10 atoms, 80 k-points, spin-polarised, light settings): 18 s on 16 vCPUs (AMD EPYC).", "r²SCAN+rVV10 relaxation, 2 runs (10 atoms): 30 s (288 k-points, 5 steps) and 2.2 min (120 k-points, spin-polarised, 8 steps) on 16 vCPUs (AMD EPYC).", "r²SCAN+rVV10 single point, 17 runs: from 13 s (10 atoms, 48 k-points, light settings) to 12 min (10 atoms, 288 k-points, spin-polarised) on 4 vCPUs (Intel Xeon), summing to 47 min.", "r²SCAN+rVV10 single point (20 atoms, 144 k-points, spin-polarised): 3.6 min on 16 vCPUs (Intel Xeon).", "r²SCAN+rVV10 single point (20 atoms, 144 k-points, spin-polarised): 84 min on 4 vCPUs (Intel Xeon).", "r²SCAN+rVV10 single point (20 atoms, 144 k-points, spin-polarised): 11 min on 16 vCPUs (Intel Xeon).", "r²SCAN+rVV10 single point, with its SCF unconverged (20 atoms, 144 k-points, spin-polarised): 64 min on 4 vCPUs (Intel Xeon).", "r²SCAN+rVV10 relaxation, 3 runs (20 atoms, spin-polarised): from 2.2 min (60 k-points, 5 steps) to 6.7 min (81 k-points, 7 steps) on 16 vCPUs (Intel Xeon), summing to 13 min.", "r²SCAN+rVV10 single point with band energies (20 atoms, 144 k-points, bands at 108 k-points, spin-polarised): 4.0 min on 16 vCPUs (Intel Xeon).", "Together these used 22 vCPU-hours."]}}